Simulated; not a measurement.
{"formula": "LiAg5Br8", "space_group": "I-4", "property": "band gap", "method": {"name": "HSE06, without phonons or spin–orbit coupling", "program": "dft", "known_error": "In our tests HSE06 closed several narrow gaps, of up to 0.3 eV, and an optical one of 0.75 eV. A zero can also be false where the real crystal has a lower symmetry."}, "notes": ["The calculation keeps the crystal's symmetry, so it could miss a gap that needs orbitals or charges to order, or atoms to pair."], "caution": "The crystal's structure or ground state is in some doubt; see the notes after the results.", "structure": {"cell": {"a": 9.167, "c": 8.322}, "sites": [["Li", "2a", 0, 0, 0], ["Ag", "2c", 0, 0.5, 0.25], ["Ag", "8g", 0.2268, 0.2501, 0.6301], ["Br", "8g", 0.042, 0.2271, 0.365], ["Br", "8g", 0.0403, 0.2628, 0.8952]], "relaxed_in": "r²SCAN+rVV10", "starting_structure": "a calculated one from the Alexandria database"}, "values": {"band_gap_eV": 0.0}, "ground_state": {"method": "r²SCAN+rVV10", "program": "dft", "energy_above_hull_meV_per_atom": 22, "band_gap_eV": 0.0, "magnetic_order": "none"}, "notes_on_the_results": {"notes": ["The remaining notes are on the crystal's structure and ground state.", "The ground state's Fermi level lies about 0.3 eV below a gap of about 2.1 eV, with 2 holes between them for every 14 atoms.", "By the formula's charges, there are holes on its Ag or its anions, which r²SCAN+rVV10 may spread too far. So the real crystal may have moments or a gap, as most other salts with such holes do in our calculations."]}, "run_times": {"this_property": ["HSE06 single point with band energies (14 atoms, 45 k-points, bands at 9 k-points): 71 s on 16 vCPUs (Intel Xeon).", "HSE06 single point (14 atoms, 45 k-points): 39 s on 16 vCPUs (Intel Xeon).", "Together these used 29 vCPU-minutes."]}}